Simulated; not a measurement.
{"formula": "LaNi2", "space_group": "Fd-3m", "property": "surface energy and work function", "of": {"face": "(1 1 1)", "termination": "half a plane of Ni, with La at 0.53 Å beneath it as cut"}, "method": {"name": "r²SCAN on a slab", "program": "dft"}, "notes": ["The cut leaves half of one plane on each side, and a face that ends in a whole plane can have very different values.", "The cut breaks 38.9 La–Ni (3.03 Å), 13.0 La–La (3.17 Å) and 13.0 Ni–Ni (2.58 Å) bonds per nm², for the two new faces together.", "The slab is bare and stoichiometric. A learned potential (PET-OMat) chose its cut and starting positions, from which r²SCAN relaxed it."], "caution": "Some of these results are doubtful; see the notes after them.", "structure": {"origin_choice": 2, "cell": {"a": 7.311}, "sites": [["La", "8a", 0.125, 0.125, 0.125], ["Ni", "16d", 0.5, 0.5, 0.5]], "relaxed_in": "r²SCAN", "starting_structure": "a calculated one from the Materials Project", "slab": {"atoms": 48, "thickness_A": 16.9, "surface_cell": {"a": 5.17, "b": 8.95, "gamma": 90.0}}}, "values": {"surface_energy_J_per_m2": null, "work_function_eV": null}, "ground_state": {"method": "r²SCAN", "program": "dft", "energy_above_hull_meV_per_atom": 25, "magnetic_order": "none"}, "notes_on_the_results": {"notes": ["More than 3.5 Å below the face, neighbouring atoms move 0.6 Å against each other as the slab relaxes, so it may no longer be a piece of this crystal. So its figures are unreliable, and none is given as a value."], "on_the_method": {"known_error": "None applies, since it gives no value."}}, "run_times": {"this_property": ["The learned potential PET-OMat, first guess at the structure, which DFT may not use (6 atoms): 7 s on 4 vCPUs (Intel Xeon).", "The learned potential PET-OMat, screening and relaxations of candidate slabs, 3 runs (at most 112 atoms): from 67 s (1 face) to 3.9 min (7 faces) on 16 vCPUs (Intel Xeon), summing to 7.1 min.", "r²SCAN relaxation in a fixed cell, 6 runs (cell with vacuum): from 28 s (24 atoms, 49 k-points, 5 steps) to 7.7 min (84 atoms, 14 k-points, 7 steps) on 16 vCPUs (AMD EPYC), summing to 23 min.", "r²SCAN single point, 10 runs: from 34 s (24 atoms, 121 k-points, cell with vacuum) to 3.9 min (84 atoms, 33 k-points, cell with vacuum) on 16 vCPUs (AMD EPYC), summing to 19 min.", "r²SCAN single point (6 atoms, 1,936 k-points): 48 s on 4 vCPUs (AMD EPYC).", "Together these used 13 vCPU-hours.", "These runs were for 6 cuts of its faces together."]}}